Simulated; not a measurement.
{"formula": "CoP3", "space_group": "Im-3", "property": "optical response and colour of a metal", "method": {"name": "r²SCAN", "program": "dft", "known_error": "In our tests on 21 metals, its reflectance near 633 nm missed the measured one by 4 percentage points in the median, but by 19 to 28 in copper, TiN and AuAl₂, and in an earlier test by 38 in VN."}, "notes": ["The spectrum is that of independent particles, without local fields or spin–orbit coupling. The free electrons' damping isn't calculated, but taken as 0.1 eV. The transitions between bands are smeared by 0.1 eV, and their lifetimes, which would smooth peaks and dips, are left out.", "A reflectance is a flat surface's at normal incidence, and the colour is that of its mirror reflection in daylight. They and ε are means over polarisations. The film is free-standing and has that mean ε, and the sunlight is AM1.5G. The sphere is far smaller than the wavelength, and a value for a range is a mean over photon energy."], "caution": "Some of these results are doubtful; see the notes after them.", "values": {"unscreened_plasma_energy_of_free_electrons_eV": null, "lowest_plasmon_eV": null, "interband_onset_eV": 1.57, "reflectance_percent": {"450 nm": 49, "550 nm": 47, "633 nm": 45, "650 nm": 44}, "permittivity_at_633_nm": {"ε1": 25, "ε2": 4.0}, "interband_ε2": {"0.5 eV": 0.03, "0.75 eV": 0.05, "1 eV": 0.4, "1.25 eV": 0.65, "1.5 eV": 0.85, "2 eV": 4.6, "3 eV": 22, "5 eV": 17}, "colour_CIELAB": {"L*": 74, "a*": 0, "b*": -3, "C*": 3}, "sunlight_absorbed_by_an_opaque_piece_percent": 57, "daylight_through_a_10_nm_film_percent": 27, "absorption_of_a_small_sphere_in_water_um2_per_um3": {"400 to 700 nm": 3.1, "700 to 1350 nm": 0.22}, "mean_interband_ε2_from_800_to_2500_nm": 0.4}, "structure": {"cell": {"a": 7.69}, "sites": [["Co", "8c", 0.25, 0.25, 0.25], ["P", "24g", 0, 0.1455, 0.3479]], "relaxed_in": "r²SCAN", "starting_structure": "a measured one from the Crystallography Open Database"}, "measured": ["The measured optical gap is 0.45 eV, at an unstated temperature, taken here to be of the form with space group Im-3 (quoted by Llunell et al., Physical Review B, 1996).", "A measured optical gap includes the effect of vibrations, which usually narrow it, by as much as 1 eV in the widest gaps. The exciton's binding lowers it too, and only some calculations include that. It can lie above a calculated one where the gap is indirect or forbidden, or where it is read from a Tauc plot, which depends on the kind of transition that is assumed."], "ground_state": {"method": "r²SCAN", "program": "dft", "energy_above_hull_meV_per_atom": 0, "magnetic_order": "none"}, "notes_on_the_results": {"notes": ["A gap has been measured in this crystal, though the bands that are used here have none. So it may really be no metal, and the results hold only for the calculated state.", "In this method it is a semimetal, whose few free carriers depend on how the Fermi level is smeared. Their plasma energy comes out about 0.4 eV, which is too rough to count as a value, and the plasmon gets none either.", "Up to 8 eV, the mean ε₂ of the transitions between bands has a local peak of 26 at 3.2 eV. It first reaches 1 at 1.57 eV.", "The absorption of a small sphere of it in water has no strong, clear peak between 0.5 and 5 eV, but rises to 32 μm² per μm³ by 5 eV. The sphere's plasmon needs ε₁ near −3.5 and a small ε₂.", "The remaining notes are on the crystal's structure and ground state.", "The ground state's bands, in r²SCAN, touch or overlap only slightly, and that functional can close a real gap."]}, "run_times": {"this_property": ["r²SCAN single point with independent-particle optics (16 atoms, 256 k-points, 91 empty bands): 7.2 min on 4 vCPUs (AMD EPYC)."]}}